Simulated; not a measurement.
{"formula": "AlVO4", "space_group": "I-4", "property": "band gap", "method": {"name": "HSE06, without phonons or spin–orbit coupling, but for the values that name the coupling", "program": "dft"}, "notes": ["Coordinates of k are in the reciprocal axes of the conventional cell."], "caution": "The crystal's structure or ground state is in some doubt; see the notes after the results.", "values": {"band_gap_eV": 5.02, "gap_type": "indirect", "valence_top_at": "Γ", "conduction_bottom_at": "zone-boundary point k = (0, 0, 1)", "least_direct_gap_eV": 5.18, "least_direct_gap_at": "Γ", "band_gap_with_spin_orbit_eV": 5.02}, "structure": {"cell": {"a": 5.547, "c": 7.937}, "sites": [["Al", "2a", 0, 0, 0], ["V", "2c", 0, 0.5, 0.25], ["O", "8g", 0.0438, 0.2536, 0.1267]], "relaxed_in": "r²SCAN", "starting_structure": "a calculated one from the Open Quantum Materials Database"}, "ground_state": {"method": "r²SCAN", "program": "dft", "energy_above_hull_meV_per_atom": 40, "band_gap_eV": 3.82, "magnetic_order": "none"}, "notes_on_the_results": {"notes": ["Spin–orbit coupling doesn't change the gap in r²SCAN on this structure, and so is taken not to change HSE06's.", "The remaining notes are on the crystal's structure and ground state.", "The crystal's relaxation moved far from the starting structure.", "The crystal lies 40 meV per atom above another structure of this formula, one from the Materials Project in space group P-1."], "on_the_method": {"known_error": "In our tests on 35 oxides of early transition metals to which it gave over 4 eV, HSE06's gap was always wider than the measured one, mostly an edge of absorption, by 1.0 eV on average."}}, "run_times": {"this_property": ["HSE06 single point with band energies (6 atoms, 4×4×4 k-mesh, bands at 1 k-point): 14 s on 16 vCPUs (AMD EPYC).", "r²SCAN+SOC single point with band energies (6 atoms, 4×4×4 k-mesh, with a search for the band edges over many further k-points): 9 s on 16 vCPUs (AMD EPYC).", "Together these used 6.1 vCPU-minutes.", "Of these, the runs added for a study of the band edges with spin–orbit coupling (methods run: r²SCAN+SOC) used 2.4 vCPU-minutes.", "A calculation may also rest on runs that weren't added for it."]}}